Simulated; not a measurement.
{"formula": "YN", "space_group": "Fm-3m", "property": "relaxed structure and ground state", "method": {"name": "r²SCAN+D4", "program": "dft", "in_general": "The crystal is relaxed with density functional theory in a plane-wave PAW code, using r²SCAN+D4, with spin. That is r²SCAN, a meta-GGA functional, with the D4 correction for dispersion forces. DFT starts from a learned potential's guess (PET-MAD or PET-OMat) where that lies near the starting structure, and from the starting structure too where the guess goes far. A few collinear magnetic orders are tried wherever a moment survives, and the relaxation keeps the starting symmetry unless such an order lowers it. All this is at 0 K, for perfectly ordered crystals, without zero-point energy, spin–orbit coupling or a Hubbard U. D4 adds an attraction between pairs of atoms, whose strength goes by their elements, their numbers of neighbours and their estimated charges, and a term for triples. For many elements the pairs' strength can change abruptly with the number of neighbours, which put steps of up to 40 meV per atom in the energies of their measured crystals as we scaled the cells. Such steps turned up with Be, Na, Mg, K, Ca, Cr, Mn, Fe, Co, Ni, Rb, Sr, Tc, Ru, Pd, In, Sn, Cs, Ba, Eu, Re, Os, Tl and Pb, though seldom with some of them. Smaller ones, of up to about 7 meV per atom, also turned up with some of the other elements, most often Mo and W."}, "structure": {"cell": {"a": 4.883}, "sites": [["Y", "4a", 0, 0, 0], ["N", "4b", 0.5, 0.5, 0.5]], "relaxed_in": "r²SCAN+D4", "starting_structure": "a measured one from the Crystallography Open Database", "before_relaxation": {"space_group": "Fm-3m", "cell": {"a": 4.894}, "sites": [["Y", "4a", 0, 0, 0], ["N", "4b", 0.5, 0.5, 0.5]]}}, "values": {"volume_Å3_per_atom": 14.56, "density_g_per_cm3": 5.87, "formation_energy_eV_per_atom": -2.031, "band_gap_eV": 0.57, "least_direct_gap_eV": 0.96, "magnetic_order": "none"}, "measured": ["Measured at an unlisted temperature: a = 4.894 Å (High Temperatures-High Pressures 22, 453, 1990; COD 1538753). The relaxed volume is 0.7% smaller."], "notes_on_the_results": {"notes": ["Relaxed YN: space group Fm-3m, 2 atoms in the primitive cell, 14.56 Å³ per atom, 5.87 g/cm³", "Neighbours: Y has 6 N at 2.44 Å and 12 Y at 3.45 Å [YN₆ octahedron]. N has 6 Y at 2.44 Å.", "Formation energy: −2.031 eV per atom, from hcp Y (space group P6_3/mmc, ferromagnetic in r²SCAN+D4, unlike the real metal; the moments lower it by about 40 meV per atom) and N₂ molecules.", "Magnetism: no moments survive from a start with parallel spins.", "Band gap (r²SCAN+D4): 0.57 eV, indirect, from Γ to X. The least direct gap is 0.96 eV, at X."]}, "run_times": {"this_calculation": ["r²SCAN+D4 single point, 3 runs (2 atoms): from 1 s (11×11×11 k-mesh) to 2 s (3,456 k-points) on 4 vCPUs (AMD EPYC), summing to 5 s.", "r²SCAN+D4 relaxation (2 atoms, 9×9×9 k-mesh, 5 steps): 3 s on 4 vCPUs (AMD EPYC).", "r²SCAN+D4 single point with band energies, 2 runs (2 atoms, 9×9×9 k-mesh): 1 s (bands at 5 k-points) and 2 s (bands at 146 k-points) on 4 vCPUs (AMD EPYC).", "Together these used 44 vCPU-seconds."]}}